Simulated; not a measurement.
{"formula": "GdBiO3", "space_group": "Cm", "property": "electronic permittivity and Born charges", "method": {"name": "HSE06 perturbation theory, with the ions held, on the structure from r²SCAN, in its magnetic order", "program": "dft", "known_error": "In our tests of HSE06 on 15 magnetic insulators, beside four in which it gave no value or didn't finish, the electronic permittivity was typically 6% from the measured one, and no crystal's mean error was much over 10%, except in two compounds of Eu, whose values were 20 and 51% too high."}, "notes": ["The indices and the reflectance, at normal incidence, hold well below the gap and above the vibrations, and the polarisability is by Clausius and Mossotti's relation. A single permittivity is a mean over directions, and the single index and the reflectance follow from the mean electronic permittivity. The principal indices are listed lowest first, and the birefringence is their spread.", "Tensors have x along a and y in the plane of a and b, and a Born tensor is that of the atom at its site's listed position, with a row for each direction of the field. An element's sites are numbered in the structure's order.", "The structure's stability wasn't tested in HSE06.", "The values leave out spin–orbit coupling.", "The remaining notes are on the crystal's structure and ground state.", "With spin–orbit coupling a gap in r²SCAN is usually too narrow, so it needn't be nearer the real one than the gap without.", "r²SCAN can choose the wrong magnetic order, or give one to a crystal that really has none."], "values": {"electronic_permittivity": 4.12, "refractive_index": 2.03, "principal_refractive_indices": [1.99, 2.047, 2.047], "birefringence": 0.057, "reflectance_below_the_gap": 0.115, "electronic_polarisability_Å3_per_formula_unit": 10.5, "electronic_permittivity_tensor": [[3.96, 0, 0], [0, 4.19, 0], [0, 0, 4.19]], "born_charges_e": [{"site": "Gd", "mean": 3.91, "tensor": [[3.89, 0.44, 0.06], [0.56, 3.99, -0.31], [0.14, -0.13, 3.84]]}, {"site": "Bi1", "mean": 3.57, "tensor": [[2.62, 0, 0.3], [0, 3.37, 0], [0.18, 0, 4.73]]}, {"site": "Bi2", "mean": 3.11, "tensor": [[2.98, 0, -0.19], [0, 3.7, 0], [-0.25, 0, 2.64]]}, {"site": "O1", "mean": -2.55, "tensor": [[-1.31, 0, 0.04], [0, -2.47, 0], [0.24, 0, -3.88]]}, {"site": "O2", "mean": -2.4, "tensor": [[-2.69, 0, 0.61], [0, -3.06, 0], [0.16, 0, -1.46]]}, {"site": "O3", "mean": -2.4, "tensor": [[-1.76, 0.38, -0.08], [0.63, -2.35, 0.12], [-0.11, 0.1, -3.11]]}, {"site": "O4", "mean": -2.36, "tensor": [[-2.93, 0.38, -0.36], [0.17, -2.41, 0.81], [-0.2, 0.43, -1.74]]}]}, "structure": {"cell": {"a": 8.934, "b": 8.694, "c": 4.452, "beta": 89.48}, "sites": [["Gd", "4b", 0, 0.2441, 0], ["Bi", "2a", 0.1872, 0, 0.5162], ["Bi", "2a", 0.7133, 0, 0.64], ["O", "2a", 0.1074, 0, 0.9812], ["O", "2a", 0.4974, 0, 0.856], ["O", "4b", 0.0345, 0.1859, 0.4924], ["O", "4b", 0.2593, 0.3202, 0.9395]], "relaxed_in": "r²SCAN", "starting_structure": "a calculated one from the Alexandria database"}, "ground_state": {"method": "r²SCAN", "program": "dft", "energy_above_hull_meV_per_atom": 72, "magnetic_order": "antiferromagnetic"}, "notes_on_the_results": {"notes": ["The field's k-mesh was a little too coarse. So HSE06's response is corrected by half of the change that PBEsol shows from that mesh to a converged one, since HSE06's electronic permittivity changed by about that share in our tests. Uncorrected, the mean electronic permittivity is 4.05.", "The remaining notes are on the crystal's structure and ground state.", "Without spin–orbit coupling, a wide gap in r²SCAN of an oxide of Bi is typically within about 10% of the measured edge of absorption."]}, "run_times": {"this_property": ["HSE06 single point (20 atoms, 8 k-points, spin-polarised): 38 s on 16 vCPUs (AMD EPYC).", "HSE06 DFPT permittivity and Born charges with their ground state (20 atoms, 8 k-points, spin-polarised): 25 min on 16 vCPUs (AMD EPYC).", "PBEsol single point (20 atoms, 30 k-points, spin-polarised): 23 s on 4 vCPUs (AMD EPYC).", "PBEsol single point (20 atoms, 108 k-points, spin-polarised): 19 s on 16 vCPUs (AMD EPYC).", "PBEsol single point with band energies, 3 runs (20 atoms, 108 k-points, spin-polarised): from 29 s (bands at 23 k-points) to 48 s (bands at 77 k-points) on 16 vCPUs (AMD EPYC), summing to 2.1 min.", "PBEsol DFPT permittivity and Born charges with their ground state, 2 runs (20 atoms, spin-polarised): 71 s (8 k-points) and 3.5 min (30 k-points, 48-point k-mesh for the field's response in a reduced basis) on 16 vCPUs (AMD EPYC).", "Together these used 8.8 vCPU-hours."]}}